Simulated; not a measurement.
{"formula": "Zr3CoC", "space_group": "Cmcm", "property": "electric field gradients and quadrupole couplings", "method": {"name": "r²SCAN", "program": "dft", "known_error": "In our tests on 74 crystals, none a known magnet or with a U, 83 quadrupole couplings lay typically 10% from the measured ones, but small ones can be far off, and in four salts with nearly degenerate d orbitals Fe's Mössbauer splittings were mostly 1.6 to 3 times too large."}, "notes": ["The gradients are for atoms at rest. Vzz is the tensor's principal value of largest size. A coupling is the size of eQVzz/h, for the isotope's tabulated quadrupole moment Q (Stone, IAEA, INDC(NDS)-0833, 2021). A site's number counts its element's sites in the structure's order.", "The gradients are those of the magnetic state, whose order, uneven filling of the orbitals or slight distortion can give a site a gradient or an asymmetry that the structure's symmetry forbids. Where it makes a site's atoms differ, the largest is given. An NQR line leaves out the hyperfine field of that order, which would split it.", "The remaining notes are on the crystal's structure and ground state.", "r²SCAN puts the magnetic metals Cr, Fe and Co too low in energy beside many of their compounds, so one that has been made can seem unstable, most of all where that element is among its competing phases.", "r²SCAN can give a metal moments that are too large, or that the real one lacks, and can choose the wrong order."], "caution": "Some of these results are doubtful; see the notes after them.", "structure": {"cell": {"a": 3.319, "b": 11.338, "c": 8.896}, "sites": [["Zr", "4c", 0, 0.0677, 0.25], ["Zr", "8f", 0, 0.3681, 0.0647], ["Co", "4c", 0, 0.7491, 0.25], ["C", "4a", 0, 0, 0]], "relaxed_in": "r²SCAN", "starting_structure": "a calculated one from the Open Quantum Materials Database"}, "values": {"sites": {"Zr1": {"Vzz_1e21_V_per_m2": -12.0, "asymmetry": 0.33, "isotope": "91Zr", "quadrupole_coupling_size_MHz": 50.9, "highest_NQR_line_MHz": 15.0}, "Zr2": {"Vzz_1e21_V_per_m2": 9.72, "asymmetry": 0.18, "isotope": "91Zr", "quadrupole_coupling_size_MHz": 41.4, "highest_NQR_line_MHz": 12.3}, "Co": {"Vzz_1e21_V_per_m2": -5.89, "asymmetry": 0.89, "Vzz_axis": "along c", "isotope": "59Co", "quadrupole_coupling_size_MHz": 59.8, "highest_NQR_line_MHz": 11.7}, "C": {"Vzz_1e21_V_per_m2": 0.41, "asymmetry": 0.29}}}, "ground_state": {"method": "r²SCAN", "program": "dft", "energy_above_hull_meV_per_atom": 70, "magnetic_order": "antiferromagnetic", "kind_of_order_is_decided_in_this_method": false}, "notes_on_the_results": {"notes": ["By Löwdin's projections, Co's d orbitals hold 7.82 electrons, and dxy + dx²−y² − (dxz + dyz)/2 − dz² is −0.08, with z along the axis of Vzz. These counts move charge from anions to cations, so they compare only between sites with like neighbours, and to about 0.03 electron. A positive imbalance makes Vzz more positive, but uneven p orbitals, which aren't counted, often outweigh it.", "At Zr1, Zr2 and C, a coarser mesh of k-points may change the gradient by up to a quarter, or by 0.04 × 10²¹ V/m² where it is small.", "Where the asymmetry is near 1, Vzz's sign and axis say little.", "The remaining notes are on the crystal's structure and ground state.", "The magnetic order is undecided, since the lowest states are too close to rank with confidence."]}, "run_times": {"this_property": ["r²SCAN single point with electric field gradients, 2 runs (20 atoms, spin-polarised): 1.9 min (264 k-points) and 2.9 min (560 k-points) on 16 vCPUs (AMD EPYC).", "r²SCAN single point (20 atoms, 320 k-points, spin-polarised): 2.2 min on 16 vCPUs (AMD EPYC).", "Together these used 1.8 vCPU-hours."]}}